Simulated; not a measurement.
{"formula": "Gd7O12", "space_group": "R-3", "property": "vacancy", "of": {"defect": "O vacancy", "site": ["O", "18f", 0.0373, 0.2206, 0.3987], "charge": 0}, "method": {"name": "r²SCAN supercell, relaxed in a fixed cell", "program": "dft", "known_error": "In 25 pure metals the vacancy's energy was 0.3 eV from the measured one on average and up to 1.1 eV off, and O's in twelve oxides 0.8 eV and up to 1.9; no alloy or metallic compound was checked, and of magnetic compounds only two oxides, whose O vacancies were 0.3 and 0.9 eV too high."}, "notes": ["It is in a ferromagnetic supercell of 57 atoms that repeats every 9.4 Å.", "In the compound the chemical potential of O is at most its element's, and wherever it is lower, the vacancy costs less by as much.", "An element's sites are numbered in the order in which the structure lists them.", "The remaining notes are on the crystal's structure and ground state.", "Without a U, r²SCAN can turn an insulating oxide or halide with moments into a metal.", "r²SCAN can choose the wrong magnetic order in a metal."], "structure": {"cell": {"a": 10.128, "c": 9.418}, "sites": [["Gd", "3a", 0, 0, 0], ["Gd", "18f", 0.0475, 0.2581, 0.6507], ["O", "18f", 0.0373, 0.2206, 0.3987], ["O", "18f", 0.0457, 0.2161, 0.8921]], "relaxed_in": "r²SCAN", "starting_structure": "a guess, made by putting other elements into another crystal's structure, and relaxing or resizing it with learned potentials"}, "values": {"formation_energy_with_its_atom_put_in_its_element_eV": 0.18, "the_same_with_no_atom_moved_eV": 2.03, "element_as": "O₂ molecules", "change_of_net_moment_muB": 2.0}, "ground_state": {"method": "r²SCAN", "program": "dft", "energy_above_hull_meV_per_atom": 99, "magnetic_order": "ferromagnetic"}, "notes_on_the_results": {"notes": ["Of the sites that DFT relaxed, the cheapest is O1.", "Relaxing moves the nearest atoms: 4 Gd by 0.14 to 0.27 Å outwards.", "A learned potential (PET-OMat) gave DFT its first guesses. It also pushed the atoms around this vacancy to look for other minima, and the lowest that it reached in that way led DFT to a higher form. From the undistorted crystal, DFT reached the same energy. Also relaxed: O2 from its first guess, 0.11 eV higher (its largest move is O's 0.26 Å); O1 from a pushed guess, 0.13 eV higher (its largest move is O's 1.16 Å and its shortest new contact is O–O at 1.49 Å); O2 from a pushed guess, 0.62 eV higher (its largest move is O's 1.82 Å and its shortest new contact is O–O at 1.49 Å). Part of that comparison is only on the relaxation's coarser k-points."]}, "run_times": {"this_property": ["The learned potential PET-OMat, relaxations of a supercell with a vacancy (56 atoms, 2 defect positions): 38 s on 16 vCPUs (AMD EPYC).", "r²SCAN relaxation in a fixed cell, 6 runs (3×3×3 k-mesh, spin-polarised): from 3.9 min (56 atoms, 6 steps) to 8.2 min (56 atoms, 9 steps) on 16 vCPUs (Intel Xeon), summing to 34 min.", "r²SCAN single point, 4 runs (spin-polarised): from 16 s (19 atoms, 81 k-points) to 5.0 min (19 atoms, 540 k-points) on 16 vCPUs (Intel Xeon), summing to 9.3 min.", "r²SCAN single point, 3 runs (56 atoms, 180 k-points, spin-polarised): 8.8 to 10 min each on 32 vCPUs (Intel Xeon), summing to 29 min.", "Together these used 27 vCPU-hours.", "Its runs, timed or not, include those on the perfect crystal, but not any shared ones behind its element's energy."]}}